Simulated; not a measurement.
{"material": "CuGa₂ on AlAs(001)", "family": "metallic compounds on III–V and II–VI semiconductors", "design": {"semiconductor": "AlAs", "face": "(001)", "contact": "CuGa2"}, "name": "CuGa₂ on AlAs(001)", "semiconductor": "AlAs", "semiconductor_face": "(001)", "contact": "CuGa2", "contact_structure": "relaxed from COD 1524302", "contact_space_group": "P4/mmm", "spin": "none, so any magnetic order is left out", "terminating_element": null, "segregated_element": null, "method": "Periodic cells of alternating semiconductor and contact, each with two interfaces and its own orientation of the contact, which takes the strain. The learned potential PET-MAD chose each cell's endings and arrangement. Our DFT code then relaxed all but the semiconductor's middle in r²SCAN (PAW, 480 eV). A barrier joins r²SCAN's Fermi level to the bulk's HSE06 band edges through the electrostatic potential in that middle, with spin–orbit coupling in the valence edge. It and the interface energy are means of the cell's two interfaces. The interface energy is against the bulk semiconductor and the strained contact, whose strain energy is the learned potential's, at the chemical potentials given, which are in the middle of any range that is left free, and against the pure element for any added atoms. That with no reservoir has each cell at the potentials that favour it least, of those that the two crystals allow. A relaxation has settled once its forces are under 0.12 eV/Å and the next step promises under 0.03 eV, or once they are under 0.35 eV/Å and two steps have gained under 0.03 eV.", "check_against_measurements": {"summary": "This method failed its comparison with measurements on such contacts. Against 47 published barriers of cleanly laid contacts on III–V crystals, nearly all pure metals and two on an antimony-covered face, it was 0.30 eV off (root mean square), and 0.19 eV too low on average. The difference between two contacts on one crystal was 0.22 eV off, which is worse than the 0.17 eV of predicting none, though the difference between two semiconductors under one metal did beat that. These compounds, the ordered alloys and interface energies are unchecked. So these values are this method's, and aren't known to be a real contact's.", "properties": {}}, "notes": ["arsenic's chemical potential is against its layers as r²SCAN relaxed them, which lie much further apart than in grey arsenic", "every interface is clean and at 0 K; the search lets the outer 3 to 4 Å of each crystal mix, which for a reactive metal can take up most or all of the contact, as that may be only 11 Å thick", "the search is short and can miss the lowest arrangement, and the barriers have no image lowering or band bending", "the k-mesh is shifted to leave out the zone's centre, so states at a band's very edge aren't sampled; a negative barrier means that the Fermi level lies in the band, and its size is rough", "VASP supplied the band edges' small steps from the k-mesh to the true extrema, and the spin–orbit shift"], "caution": "Some of these results are doubtful; see the notes after them.", "electron_barrier_eV": 0.9, "hole_barrier_eV": 1.1, "hse06_band_gap_eV": 1.99, "interface_energy_J_per_m2": 0.74, "interface_energy_with_no_reservoir_J_per_m2": 1.11, "values_are": "means over the cells", "cells_without_a_result": 0, "barrier_standard_error_eV": 0.09, "barrier_standard_error_is": "from these cells' scatter", "chemical_potentials_against_the_elements_eV": {"Al": -0.63, "As": -0.63, "Cu": -0.12, "Ga": -0.06}, "cells": [{"contact_face": "(001)", "contact_strains_percent": [0.8, 0.8], "area_angstrom2": 80.6, "formula": "Al40As45Cu20Ga50", "electron_barrier_eV": 1.07, "hole_barrier_eV": 0.93, "interface_energy_J_per_m2": 0.74, "k_mesh": [4, 4, 1], "largest_force_eV_per_angstrom": 0.034, "relaxation_settled": true, "thickest_mixed_layer_angstrom": 0.0, "contact_atoms": 70, "contact_atoms_over_3.6_angstrom_from_the_semiconductors": 60, "structure_from_the_learned_potential": {"lattice_angstrom": [[4.014, 8.028, 0.0], [-8.028, 4.014, 0.0], [-5.996, -2.02, 38.974]], "species": ["Ga", "Ga", "Ga", "Ga", "Ga", "Ga", "Ga", "Ga", "Ga", "Ga", "Ga", "Ga", "Ga", "Ga", "Ga", "As", "As", "As", "As", "As", "Al", "Al", "Al", "Al", "Al", "As", "As", "As", "As", "As", "Al", "Al", "Al", "Al", "Al", "As", "As", "As", "As", "As", "Al", "Al", "Al", "Al", "Al", "As", "As", "As", "As", "As", "Al", "Al", "Al", "Al", "Al", "As", "As", "As", "As", "As", "Al", "Al", "Al", "Al", "Al", "As", "As", "As", "As", "As", "Al", "Al", "Al", "Al", "Al", "As", "As", "As", "As", "As", "Al", "Al", "Al", "Al", "Al", "As", "As", "As", "As", "As", "Al", "Al", "Al", "Al", "Al", "As", "As", "As", "As", "As", "Ga", "Ga", "Ga", "Ga", "Ga", "Ga", "Ga", "Ga", "Ga", "Ga", "Ga", "Ga", "Ga", "Ga", "Ga", "Cu", "Cu", "Cu", "Cu", "Cu", "Cu", "Cu", "Cu", "Cu", "Cu", "Ga", "Ga", "Ga", "Ga", "Ga", "Ga", "Ga", "Ga", "Ga", "Ga", "Ga", "Ga", "Ga", "Ga", "Ga", "Ga", "Ga", "Ga", "Ga", "Ga", "Cu", "Cu", "Cu", "Cu", "Cu", "Cu", "Cu", "Cu", "Cu", "Cu"], "cartesian_positions_angstrom": [[-0.012, 4.029, -15.02], [-0.385, 1.136, -15.014], [0.357, 6.925, -15.011], [-4.757, 10.499, -15.067], [-2.017, 10.05, -15.101], [0.733, 9.605, -15.075], [-2.773, 4.361, -14.919], [-5.279, 7.71, -14.914], [-2.415, 7.374, -14.836], [-5.636, 4.694, -14.842], [-4.111, 4.094, -12.822], [-3.952, 7.946, -12.813], [0.759, 8.041, -12.732], [3.241, 8.01, -12.73], [0.0, 4.019, -12.615], [-4.023, 2.032, -11.447], [-4.004, 10.009, -11.444], [-0.01, 1.969, -11.339], [-4.014, 6.018, -11.312], [0.015, 6.063, -11.329], [-2.007, 10.032, -10.002], [-2.042, 2.063, -9.947], [2.047, 5.965, -9.939], [-6.028, 6.008, -9.907], [-2.0, 6.029, -9.906], [2.005, 8.029, -8.575], [-2.003, 8.053, -8.536], [-6.024, 3.986, -8.535], [-2.011, 4.028, -8.494], [-6.017, 8.009, -8.493], [0.013, 8.027, -7.116], [4.0, 8.027, -7.118], [-4.002, 8.03, -7.087], [-4.026, 4.011, -7.087], [-0.0, 4.012, -7.076], [0.003, 10.026, -5.684], [-4.014, 6.02, -5.677], [-4.017, 10.042, -5.684], [0.0, 1.996, -5.682], [0.0, 6.028, -5.682], [2.007, 6.021, -4.257], [-2.007, 2.007, -4.257], [-2.007, 6.021, -4.257], [-2.007, 10.034, -4.257], [-6.021, 6.021, -4.257], [2.007, 8.028, -2.838], [-2.007, 4.014, -2.838], [-2.007, 8.028, -2.838], [-6.021, 4.014, -2.838], [2.007, 4.014, -2.838], [-4.014, 8.028, -1.419], [4.014, 8.028, -1.419], [0.0, 4.014, -1.419], [0.0, 8.028, -1.419], [-4.014, 4.014, -1.419], [-4.014, 10.034, 0.0], [0.0, 2.007, 0.0], [0.0, 6.021, 0.0], [-4.014, 2.007, 0.0], [-4.014, 6.021, 0.0], [-2.007, 6.021, 1.419], [-2.007, 10.034, 1.419], [-6.021, 6.021, 1.419], [2.007, 6.021, 1.419], [-2.007, 2.007, 1.419], [-2.007, 8.028, 2.838], [-6.021, 4.014, 2.838], [2.007, 4.014, 2.838], [2.007, 8.028, 2.838], [-2.007, 4.014, 2.838], [0.0, 4.014, 4.257], [0.0, 8.028, 4.257], [-4.014, 4.014, 4.257], [-4.014, 8.028, 4.257], [0.0, 0.0, 4.257], [0.008, 6.023, 5.685], [-4.004, 2.007, 5.683], [-4.013, 6.02, 5.678], [-4.024, 10.034, 5.683], [-0.007, 2.004, 5.685], [-2.007, 10.035, 7.077], [-6.022, 6.032, 7.088], [-2.005, 6.01, 7.088], [2.006, 6.036, 7.117], [-2.005, 1.994, 7.117], [-2.024, 8.024, 8.495], [-6.004, 4.017, 8.496], [1.982, 4.017, 8.537], [-1.979, 4.01, 8.538], [2.008, 8.028, 8.576], [-4.025, 8.038, 9.908], [-4.002, 4.009, 9.908], [-0.056, 7.991, 9.941], [-7.97, 4.054, 9.944], [0.002, 4.018, 10.002], [-3.973, 1.993, 11.33], [-4.011, 6.023, 11.315], [-4.054, 10.05, 11.336], [-0.019, 6.015, 11.447], [0.025, 2.021, 11.448], [-2.006, 10.03, 12.613], [1.995, 6.798, 12.736], [-1.994, 1.256, 12.732], [-2.083, 5.946, 12.816], [-5.939, 6.107, 12.818], [-5.348, 7.635, 14.838], [-2.665, 4.416, 14.838], [-2.337, 7.282, 14.915], [-5.681, 4.776, 14.922], [-0.437, 1.268, 15.071], [0.451, 6.765, 15.07], [0.009, 4.018, 15.111], [-3.121, 1.642, 15.013], [3.134, 6.396, 15.014], [-2.0, 10.043, 15.018], [-1.643, 2.879, 16.75], [2.013, 8.036, 16.718], [1.657, 5.164, 16.754], [1.259, 2.396, 16.712], [-4.375, 3.28, 16.524], [-0.776, 8.456, 16.597], [-1.247, 5.649, 16.709], [-7.239, 3.599, 16.601], [-3.639, 8.776, 16.525], [-4.008, 6.03, 16.514], [0.004, 4.021, 18.26], [-0.388, 1.206, 18.238], [3.258, 6.4, 18.246], [-5.15, 7.583, 18.256], [-2.869, 4.471, 18.253], [-3.249, 1.64, 18.244], [0.398, 6.835, 18.235], [-5.599, 4.787, 18.224], [-2.002, 10.04, 18.224], [-2.42, 7.265, 18.224], [0.014, 4.015, 20.714], [-0.437, 1.143, 20.723], [3.261, 6.44, 20.75], [-5.2, 7.634, 20.738], [-2.797, 4.407, 20.737], [-3.228, 1.59, 20.752], [0.465, 6.889, 20.718], [-5.631, 4.775, 20.732], [-1.986, 10.036, 20.755], [-2.366, 7.268, 20.729], [-1.613, 2.765, 22.269], [2.019, 8.031, 22.461], [1.639, 5.271, 22.26], [1.153, 2.369, 22.223], [-4.418, 3.237, 22.381], [-0.726, 8.4, 22.451], [-1.128, 5.667, 22.22], [-7.272, 3.648, 22.45], [-3.577, 8.816, 22.37], [-3.998, 6.022, 22.255]]}, "structure_relaxed_in_r2scan": {"lattice_angstrom": [[4.014, 8.028, 0.0], [-8.028, 4.014, 0.0], [-5.998, -2.019, 39.031]], "species": ["Ga", "Ga", "Ga", "Ga", "Ga", "Ga", "Ga", "Ga", "Ga", "Ga", "Ga", "Ga", "Ga", "Ga", "Ga", "As", "As", "As", "As", "As", "Al", "Al", "Al", "Al", "Al", "As", "As", "As", "As", "As", "Al", "Al", "Al", "Al", "Al", "As", "As", "As", "As", "As", "Al", "Al", "Al", "Al", "Al", "As", "As", "As", "As", "As", "Al", "Al", "Al", "Al", "Al", "As", "As", "As", "As", "As", "Al", "Al", "Al", "Al", "Al", "As", "As", "As", "As", "As", "Al", "Al", "Al", "Al", "Al", "As", "As", "As", "As", "As", "Al", "Al", "Al", "Al", "Al", "As", "As", "As", "As", "As", "Al", "Al", "Al", "Al", "Al", "As", "As", "As", "As", "As", "Ga", "Ga", "Ga", "Ga", "Ga", "Ga", "Ga", "Ga", "Ga", "Ga", "Ga", "Ga", "Ga", "Ga", "Ga", "Cu", "Cu", "Cu", "Cu", "Cu", "Cu", "Cu", "Cu", "Cu", "Cu", "Ga", "Ga", "Ga", "Ga", "Ga", "Ga", "Ga", "Ga", "Ga", "Ga", "Ga", "Ga", "Ga", "Ga", "Ga", "Ga", "Ga", "Ga", "Ga", "Ga", "Cu", "Cu", "Cu", "Cu", "Cu", "Cu", "Cu", "Cu", "Cu", "Cu"], "cartesian_positions_angstrom": [[-0.012, 4.026, -15.044], [-0.388, 1.116, -15.005], [0.364, 6.945, -15.002], [-4.783, 10.477, -15.153], [-2.015, 10.05, -15.153], [0.755, 9.625, -15.165], [-2.744, 4.353, -14.915], [-5.307, 7.714, -14.909], [-2.384, 7.367, -14.833], [-5.662, 4.702, -14.835], [-4.098, 4.1, -12.821], [-3.946, 7.945, -12.816], [0.743, 7.99, -12.689], [3.258, 8.059, -12.695], [0.001, 4.014, -12.618], [-4.031, 2.023, -11.457], [-4.0, 10.02, -11.452], [-0.015, 1.985, -11.3], [-4.016, 6.021, -11.293], [0.013, 6.039, -11.293], [-2.007, 10.034, -10.007], [-2.059, 2.066, -9.942], [2.058, 5.962, -9.937], [-6.023, 6.011, -9.892], [-2.009, 6.029, -9.891], [2.007, 8.029, -8.57], [-2.005, 8.059, -8.527], [-6.024, 3.981, -8.527], [-2.015, 4.028, -8.481], [-6.015, 8.011, -8.48], [0.013, 8.028, -7.12], [4.0, 8.028, -7.119], [-4.0, 8.028, -7.086], [-4.029, 4.011, -7.086], [-0.001, 4.014, -7.077], [0.002, 10.026, -5.679], [-4.014, 6.02, -5.671], [-4.016, 10.042, -5.679], [-0.0, 1.997, -5.678], [-0.0, 6.031, -5.678], [2.007, 6.021, -4.257], [-2.007, 2.007, -4.257], [-2.007, 6.021, -4.257], [-2.007, 10.034, -4.257], [-6.021, 6.021, -4.257], [2.007, 8.028, -2.838], [-2.007, 4.014, -2.838], [-2.007, 8.028, -2.838], [-6.021, 4.014, -2.838], [2.007, 4.014, -2.838], [-4.014, 8.028, -1.419], [4.014, 8.028, -1.419], [0.0, 4.014, -1.419], [0.0, 8.028, -1.419], [-4.014, 4.014, -1.419], [-4.014, 10.034, 0.0], [0.0, 2.007, 0.0], [0.0, 6.021, 0.0], [-4.014, 2.007, 0.0], [-4.014, 6.021, 0.0], [-2.007, 6.021, 1.419], [-2.007, 10.034, 1.419], [-6.021, 6.021, 1.419], [2.007, 6.021, 1.419], [-2.007, 2.007, 1.419], [-2.007, 8.028, 2.838], [-6.021, 4.014, 2.838], [2.007, 4.014, 2.838], [2.007, 8.028, 2.838], [-2.007, 4.014, 2.838], [0.0, 4.014, 4.257], [0.0, 8.028, 4.257], [-4.014, 4.014, 4.257], [-4.014, 8.028, 4.257], [0.0, 0.0, 4.257], [0.009, 6.023, 5.677], [-4.003, 2.007, 5.676], [-4.013, 6.021, 5.669], [-4.023, 10.034, 5.676], [-0.007, 2.005, 5.677], [-2.006, 10.035, 7.073], [-6.021, 6.036, 7.082], [-2.005, 6.007, 7.082], [2.008, 6.035, 7.115], [-2.006, 1.994, 7.116], [-2.021, 8.021, 8.474], [-6.004, 4.021, 8.475], [1.977, 4.017, 8.52], [-1.973, 4.012, 8.521], [2.009, 8.028, 8.563], [-4.022, 8.028, 9.884], [-4.003, 4.015, 9.883], [-0.057, 7.976, 9.93], [-7.967, 4.066, 9.932], [0.002, 4.015, 9.999], [-3.992, 1.993, 11.284], [-4.011, 6.022, 11.281], [-4.033, 10.048, 11.287], [-0.011, 6.006, 11.443], [0.018, 2.024, 11.444], [-2.004, 10.032, 12.605], [2.044, 6.776, 12.681], [-2.04, 1.262, 12.678], [-2.087, 5.946, 12.803], [-5.933, 6.101, 12.805], [-5.337, 7.664, 14.814], [-2.672, 4.385, 14.814], [-2.326, 7.308, 14.891], [-5.685, 4.742, 14.893], [-0.416, 1.246, 15.14], [0.436, 6.787, 15.136], [0.01, 4.016, 15.129], [-3.098, 1.635, 14.984], [3.118, 6.403, 14.986], [-1.998, 10.04, 15.027], [-1.649, 2.862, 16.78], [2.015, 8.032, 16.755], [1.666, 5.174, 16.78], [1.295, 2.398, 16.74], [-4.359, 3.263, 16.528], [-0.782, 8.473, 16.625], [-1.277, 5.637, 16.737], [-7.226, 3.576, 16.629], [-3.649, 8.786, 16.53], [-4.004, 6.026, 16.505], [0.009, 4.018, 18.261], [-0.356, 1.203, 18.257], [3.281, 6.402, 18.268], [-5.132, 7.604, 18.264], [-2.878, 4.447, 18.264], [-3.263, 1.634, 18.27], [0.372, 6.832, 18.256], [-5.57, 4.794, 18.223], [-1.996, 10.038, 18.228], [-2.438, 7.256, 18.222], [0.013, 4.014, 20.744], [-0.414, 1.13, 20.742], [3.252, 6.466, 20.781], [-5.199, 7.664, 20.749], [-2.8, 4.377, 20.75], [-3.223, 1.57, 20.784], [0.439, 6.905, 20.74], [-5.628, 4.756, 20.736], [-1.989, 10.038, 20.779], [-2.37, 7.288, 20.736], [-1.606, 2.729, 22.271], [2.019, 8.029, 22.499], [1.632, 5.304, 22.263], [1.17, 2.357, 22.226], [-4.441, 3.227, 22.387], [-0.742, 8.387, 22.478], [-1.143, 5.673, 22.225], [-7.259, 3.66, 22.478], [-3.557, 8.825, 22.374], [-3.999, 6.02, 22.252]]}}, {"contact_face": "(001)", "contact_strains_percent": [0.8, 0.8], "area_angstrom2": 64.4, "formula": "Al32As36Cu16Ga48", "electron_barrier_eV": 1.03, "hole_barrier_eV": 0.97, "interface_energy_J_per_m2": 0.81, "k_mesh": [4, 4, 1], "largest_force_eV_per_angstrom": 0.026, "relaxation_settled": true, "thickest_mixed_layer_angstrom": 0.0, "contact_atoms": 64, "contact_atoms_over_3.6_angstrom_from_the_semiconductors": 56, "structure_from_the_learned_potential": {"lattice_angstrom": [[8.028, 0.0, 0.0], [0.0, 8.028, 0.0], [0.042, -3.999, 41.222]], "species": ["Ga", "Ga", "Ga", "Ga", "Ga", "Ga", "Ga", "Ga", "Ga", "Ga", "Ga", "Ga", "Ga", "Ga", "Ga", "Ga", "As", "As", "As", "As", "Al", "Al", "Al", "Al", "As", "As", "As", "As", "Al", "Al", "Al", "Al", "As", "As", "As", "As", "Al", "Al", "Al", "Al", "As", "As", "As", "As", "Al", "Al", "Al", "Al", "As", "As", "As", "As", "Al", "Al", "Al", "Al", "As", "As", "As", "As", "Al", "Al", "Al", "Al", "As", "As", "As", "As", "Al", "Al", "Al", "Al", "As", "As", "As", "As", "Al", "Al", "Al", "Al", "As", "As", "As", "As", "Ga", "Ga", "Ga", "Ga", "Ga", "Ga", "Ga", "Ga", "Ga", "Ga", "Ga", "Ga", "Ga", "Ga", "Ga", "Ga", "Cu", "Cu", "Cu", "Cu", "Cu", "Cu", "Cu", "Cu", "Ga", "Ga", "Ga", "Ga", "Ga", "Ga", "Ga", "Ga", "Ga", "Ga", "Ga", "Ga", "Ga", "Ga", "Ga", "Ga", "Cu", "Cu", "Cu", "Cu", "Cu", "Cu", "Cu", "Cu"], "cartesian_positions_angstrom": [[8.014, 8.026, -16.101], [4.001, 4.012, -16.102], [8.014, 4.012, -16.099], [4.001, 8.025, -16.1], [6.005, 6.008, -16.001], [1.991, 6.024, -16.001], [1.991, 2.011, -16.001], [6.004, 1.994, -16.001], [2.004, 8.044, -14.291], [2.005, 4.03, -14.291], [6.016, 3.993, -14.291], [6.017, 8.007, -14.291], [-0.002, 4.01, -12.778], [8.026, 8.025, -12.776], [4.011, 8.025, -12.777], [4.011, 4.01, -12.776], [0.0, 2.006, -11.367], [8.027, 6.019, -11.37], [4.014, 2.005, -11.365], [4.015, 6.019, -11.368], [2.007, 2.006, -9.935], [2.007, 6.02, -9.939], [6.022, 2.007, -9.935], [6.022, 6.021, -9.938], [2.007, 4.014, -8.529], [6.018, 4.016, -8.528], [2.007, 8.024, -8.528], [6.019, 8.026, -8.527], [4.013, 4.012, -7.095], [8.027, 4.012, -7.097], [8.027, 0.001, -7.096], [4.013, 8.029, -7.094], [4.014, 6.02, -5.682], [4.014, 2.007, -5.679], [8.027, 6.019, -5.683], [8.028, 2.007, -5.68], [6.021, 2.007, -4.257], [6.021, 6.021, -4.257], [2.007, 2.007, -4.257], [2.007, 6.021, -4.257], [6.021, 4.014, -2.838], [6.021, 0.0, -2.838], [2.007, 4.014, -2.838], [2.007, 0.0, -2.838], [0.0, 0.0, -1.419], [0.0, 4.014, -1.419], [4.014, 0.0, -1.419], [4.014, 4.014, -1.419], [0.0, 2.007, 0.0], [0.0, 6.021, 0.0], [4.014, 2.007, 0.0], [4.014, 6.021, 0.0], [2.007, 6.021, 1.419], [2.007, 2.007, 1.419], [6.021, 6.021, 1.419], [6.021, 2.007, 1.419], [2.007, 0.0, 2.838], [2.007, 4.014, 2.838], [6.021, 0.0, 2.838], [6.021, 4.014, 2.838], [4.014, 4.014, 4.257], [4.014, 0.0, 4.257], [8.028, 4.014, 4.257], [8.028, 0.0, 4.257], [4.014, 6.02, 5.682], [4.014, 2.007, 5.682], [8.027, 6.02, 5.681], [8.027, 2.007, 5.681], [2.006, 2.007, 7.096], [6.021, 2.008, 7.096], [2.006, 6.021, 7.096], [6.021, 6.021, 7.096], [2.007, 8.028, 8.528], [6.02, 0.0, 8.528], [2.007, 4.013, 8.529], [6.02, 4.013, 8.529], [0.0, 0.002, 9.936], [0.0, 4.015, 9.936], [4.014, 0.002, 9.936], [4.014, 4.015, 9.936], [4.017, 6.021, 11.368], [0.003, 6.021, 11.367], [0.003, 2.008, 11.368], [4.017, 2.008, 11.369], [2.01, 6.019, 12.775], [6.024, 6.019, 12.776], [6.024, 2.005, 12.777], [2.01, 2.005, 12.777], [1.986, 4.018, 14.288], [6.0, 4.017, 14.289], [6.002, 0.002, 14.289], [1.988, 8.028, 14.288], [4.017, 4.029, 15.998], [0.005, 0.015, 15.998], [4.019, 0.015, 15.998], [0.004, 4.029, 15.998], [2.032, 2.02, 16.096], [6.046, 2.02, 16.097], [6.046, 6.034, 16.098], [2.032, 6.034, 16.099], [2.021, 4.033, 17.828], [0.022, 2.025, 17.721], [2.021, 0.02, 17.828], [0.021, 6.039, 17.722], [6.035, 4.034, 17.828], [4.035, 2.025, 17.721], [6.035, 0.02, 17.828], [4.036, 6.039, 17.722], [4.028, 4.035, 19.34], [2.022, 2.029, 19.379], [4.028, 0.021, 19.34], [2.022, 6.043, 19.379], [0.014, 4.035, 19.34], [6.036, 2.029, 19.379], [0.014, 0.021, 19.34], [6.036, 6.043, 19.379], [4.039, 4.022, 21.838], [2.032, 2.014, 21.877], [4.038, 0.008, 21.838], [2.033, 6.028, 21.877], [0.025, 4.021, 21.838], [6.046, 2.011, 21.877], [0.025, 0.008, 21.838], [6.046, 6.025, 21.878], [2.033, 4.025, 23.389], [0.024, 2.019, 23.499], [2.032, 0.011, 23.388], [0.024, 6.034, 23.499], [6.047, 4.019, 23.388], [4.038, 2.02, 23.498], [6.047, 0.006, 23.388], [4.038, 6.033, 23.499]]}, "structure_relaxed_in_r2scan": {"lattice_angstrom": [[8.028, 0.0, 0.0], [0.0, 8.028, 0.0], [0.026, -3.999, 41.55]], "species": ["Ga", "Ga", "Ga", "Ga", "Ga", "Ga", "Ga", "Ga", "Ga", "Ga", "Ga", "Ga", "Ga", "Ga", "Ga", "Ga", "As", "As", "As", "As", "Al", "Al", "Al", "Al", "As", "As", "As", "As", "Al", "Al", "Al", "Al", "As", "As", "As", "As", "Al", "Al", "Al", "Al", "As", "As", "As", "As", "Al", "Al", "Al", "Al", "As", "As", "As", "As", "Al", "Al", "Al", "Al", "As", "As", "As", "As", "Al", "Al", "Al", "Al", "As", "As", "As", "As", "Al", "Al", "Al", "Al", "As", "As", "As", "As", "Al", "Al", "Al", "Al", "As", "As", "As", "As", "Ga", "Ga", "Ga", "Ga", "Ga", "Ga", "Ga", "Ga", "Ga", "Ga", "Ga", "Ga", "Ga", "Ga", "Ga", "Ga", "Cu", "Cu", "Cu", "Cu", "Cu", "Cu", "Cu", "Cu", "Ga", "Ga", "Ga", "Ga", "Ga", "Ga", "Ga", "Ga", "Ga", "Ga", "Ga", "Ga", "Ga", "Ga", "Ga", "Ga", "Cu", "Cu", "Cu", "Cu", "Cu", "Cu", "Cu", "Cu"], "cartesian_positions_angstrom": [[8.02, 8.025, -16.185], [4.006, 4.012, -16.185], [8.02, 4.012, -16.185], [4.007, 8.025, -16.185], [6.013, 6.019, -16.108], [1.999, 6.018, -16.108], [1.999, 2.004, -16.108], [6.013, 2.005, -16.108], [2.002, 8.025, -14.367], [2.002, 4.012, -14.367], [6.016, 4.013, -14.367], [6.016, 8.027, -14.367], [-0.004, 4.011, -12.789], [8.024, 8.025, -12.789], [4.01, 8.025, -12.789], [4.01, 4.011, -12.789], [-0.002, 2.005, -11.354], [8.026, 6.018, -11.354], [4.012, 2.005, -11.354], [4.012, 6.019, -11.354], [2.005, 2.005, -9.933], [2.005, 6.019, -9.934], [6.019, 2.005, -9.933], [6.019, 6.019, -9.934], [2.006, 4.012, -8.514], [6.02, 4.013, -8.513], [2.006, 8.026, -8.513], [6.02, 8.026, -8.513], [4.013, 4.013, -7.095], [8.027, 4.013, -7.095], [8.027, -0.001, -7.095], [4.013, 8.027, -7.095], [4.014, 6.02, -5.676], [4.013, 2.006, -5.676], [8.027, 6.02, -5.676], [8.027, 2.006, -5.676], [6.021, 2.007, -4.257], [6.021, 6.021, -4.257], [2.007, 2.007, -4.257], [2.007, 6.021, -4.257], [6.021, 4.014, -2.838], [6.021, 0.0, -2.838], [2.007, 4.014, -2.838], [2.007, 0.0, -2.838], [0.0, 0.0, -1.419], [0.0, 4.014, -1.419], [4.014, 0.0, -1.419], [4.014, 4.014, -1.419], [0.0, 2.007, 0.0], [0.0, 6.021, 0.0], [4.014, 2.007, 0.0], [4.014, 6.021, 0.0], [2.007, 6.021, 1.419], [2.007, 2.007, 1.419], [6.021, 6.021, 1.419], [6.021, 2.007, 1.419], [2.007, 0.0, 2.838], [2.007, 4.014, 2.838], [6.021, 0.0, 2.838], [6.021, 4.014, 2.838], [4.014, 4.014, 4.257], [4.014, 0.0, 4.257], [8.028, 4.014, 4.257], [8.028, 0.0, 4.257], [4.015, 6.021, 5.667], [4.015, 2.007, 5.667], [8.029, 6.021, 5.667], [8.029, 2.007, 5.667], [2.009, 2.008, 7.077], [6.022, 2.008, 7.077], [2.009, 6.022, 7.077], [6.022, 6.022, 7.077], [2.01, 8.029, 8.487], [6.024, 0.002, 8.487], [2.01, 4.015, 8.487], [6.024, 4.015, 8.487], [0.003, 0.003, 9.898], [0.003, 4.016, 9.898], [4.017, 0.003, 9.898], [4.017, 4.016, 9.898], [4.019, 6.023, 11.309], [0.005, 6.023, 11.309], [0.005, 2.01, 11.309], [4.019, 2.01, 11.309], [2.012, 6.024, 12.732], [6.026, 6.024, 12.732], [6.026, 2.01, 12.732], [2.012, 2.01, 12.732], [2.012, 4.019, 14.28], [6.025, 4.019, 14.28], [6.026, 0.005, 14.28], [2.012, 8.032, 14.28], [4.02, 4.026, 16.003], [0.006, 0.012, 16.003], [4.02, 0.012, 16.003], [0.006, 4.026, 16.003], [2.014, 2.017, 16.084], [6.028, 2.017, 16.084], [6.028, 6.031, 16.084], [2.014, 6.031, 16.084], [2.018, 4.029, 17.916], [0.009, 2.023, 17.756], [2.018, 0.016, 17.916], [0.009, 6.037, 17.756], [6.031, 4.03, 17.916], [4.023, 2.023, 17.756], [6.032, 0.017, 17.916], [4.023, 6.037, 17.756], [4.024, 4.031, 19.461], [2.017, 2.023, 19.457], [4.024, 0.018, 19.46], [2.017, 6.037, 19.457], [0.01, 4.031, 19.46], [6.031, 2.024, 19.457], [0.01, 0.018, 19.46], [6.031, 6.038, 19.457], [4.031, 4.025, 21.973], [2.024, 2.018, 21.969], [4.031, 0.011, 21.973], [2.024, 6.032, 21.969], [0.017, 4.025, 21.973], [6.038, 2.017, 21.969], [0.017, 0.011, 21.973], [6.038, 6.031, 21.969], [2.024, 4.026, 23.515], [0.016, 2.019, 23.678], [2.023, 0.012, 23.515], [0.016, 6.033, 23.678], [6.038, 4.025, 23.515], [4.03, 2.019, 23.678], [6.037, 0.011, 23.515], [4.03, 6.033, 23.678]]}}, {"contact_face": "(100)", "contact_strains_percent": [0.8, -1.2], "area_angstrom2": 64.4, "formula": "Al32As36Cu16Ga35", "electron_barrier_eV": 0.74, "hole_barrier_eV": 1.25, "interface_energy_J_per_m2": 0.8, "k_mesh": [4, 4, 1], "largest_force_eV_per_angstrom": 0.065, "relaxation_settled": true, "thickest_mixed_layer_angstrom": 0.0, "contact_atoms": 51, "contact_atoms_over_3.6_angstrom_from_the_semiconductors": 39, "structure_from_the_learned_potential": {"lattice_angstrom": [[8.028, 0.0, 0.0], [0.0, 8.028, 0.0], [2.018, -2.014, 37.274]], "species": ["Ga", "Ga", "Ga", "Ga", "Ga", "Ga", "Ga", "Ga", "Cu", "Cu", "Cu", "Cu", "Ga", "Ga", "Ga", "Ga", "Ga", "As", "As", "As", "As", "Al", "Al", "Al", "Al", "As", "As", "As", "As", "Al", "Al", "Al", "Al", "As", "As", "As", "As", "Al", "Al", "Al", "Al", "As", "As", "As", "As", "Al", "Al", "Al", "Al", "As", "As", "As", "As", "Al", "Al", "Al", "Al", "As", "As", "As", "As", "Al", "Al", "Al", "Al", "As", "As", "As", "As", "Al", "Al", "Al", "Al", "As", "As", "As", "As", "Al", "Al", "Al", "Al", "As", "As", "As", "As", "Ga", "Ga", "Ga", "Ga", "Ga", "Ga", "Cu", "Cu", "Cu", "Cu", "Ga", "Ga", "Ga", "Ga", "Ga", "Ga", "Ga", "Ga", "Cu", "Cu", "Cu", "Cu", "Ga", "Ga", "Ga", "Ga", "Ga", "Ga", "Ga", "Ga", "Cu", "Cu", "Cu", "Cu"], "cartesian_positions_angstrom": [[6.181, 6.13, -15.825], [5.868, 1.912, -15.804], [4.078, 0.199, -15.828], [7.967, 7.85, -15.812], [1.916, 5.855, -15.711], [3.828, 3.9, -15.606], [2.082, 2.173, -15.694], [0.178, 4.124, -15.593], [6.012, 4.031, -14.524], [2.015, 8.021, -14.505], [4.1, 6.108, -14.433], [7.936, 1.935, -14.388], [6.016, 8.023, -13.888], [0.404, 7.969, -12.766], [3.613, 0.037, -12.753], [7.439, 3.956, -12.684], [4.581, 4.081, -12.69], [3.989, 2.063, -11.418], [0.024, 5.963, -11.408], [0.01, 1.971, -11.36], [4.005, 6.05, -11.339], [5.998, 1.959, -9.961], [2.015, 2.066, -9.943], [6.046, 6.067, -9.95], [1.997, 5.957, -9.931], [2.005, 8.029, -8.583], [6.021, 4.011, -8.579], [6.02, 0.002, -8.505], [2.005, 4.009, -8.479], [3.993, 8.023, -7.104], [0.018, 0.008, -7.104], [4.037, 4.014, -7.096], [8.002, 4.012, -7.093], [4.015, 6.02, -5.686], [4.015, 2.002, -5.688], [8.026, 6.025, -5.689], [8.026, 2.006, -5.683], [6.021, 2.007, -4.257], [6.021, 6.021, -4.257], [2.007, 2.007, -4.257], [2.007, 6.021, -4.257], [6.021, 4.014, -2.838], [6.021, 0.0, -2.838], [2.007, 4.014, -2.838], [2.007, 0.0, -2.838], [0.0, 0.0, -1.419], [0.0, 4.014, -1.419], [4.014, 0.0, -1.419], [4.014, 4.014, -1.419], [0.0, 2.007, 0.0], [0.0, 6.021, 0.0], [4.014, 2.007, 0.0], [4.014, 6.021, 0.0], [2.007, 6.021, 1.419], [2.007, 2.007, 1.419], [6.021, 6.021, 1.419], [6.021, 2.007, 1.419], [2.007, 0.0, 2.838], [2.007, 4.014, 2.838], [6.021, 0.0, 2.838], [6.021, 4.014, 2.838], [4.014, 4.014, 4.257], [4.014, 0.0, 4.257], [8.028, 4.014, 4.257], [8.028, 0.0, 4.257], [4.015, 6.02, 5.697], [4.014, 2.006, 5.686], [8.028, 6.02, 5.69], [8.028, 2.006, 5.666], [6.035, 2.03, 7.084], [1.993, 1.984, 7.085], [6.026, 6.006, 7.114], [2.003, 6.035, 7.114], [6.053, 0.022, 8.496], [1.976, 3.992, 8.495], [6.038, 4.001, 8.572], [1.992, 0.012, 8.574], [3.96, 3.939, 9.896], [4.069, 0.074, 9.899], [0.041, 3.98, 9.993], [7.987, 0.038, 9.993], [4.015, 6.019, 11.18], [8.023, 6.022, 11.402], [4.016, 2.006, 11.427], [0.003, 2.009, 11.469], [2.132, 6.469, 12.677], [5.894, 5.593, 12.694], [6.015, 2.345, 12.871], [2.016, 1.677, 12.873], [2.198, 4.117, 13.908], [5.814, 7.936, 13.91], [0.041, 5.969, 14.186], [2.064, 7.914, 14.528], [5.983, 4.123, 14.531], [4.023, 6.02, 14.649], [2.056, 2.094, 15.646], [5.983, 1.913, 15.652], [7.893, 0.009, 15.725], [0.142, 3.979, 15.752], [3.923, 3.835, 15.981], [4.108, 0.172, 15.988], [6.186, 6.117, 16.031], [1.868, 5.917, 16.044], [6.11, 3.888, 17.259], [4.029, 6.012, 17.398], [0.007, 1.993, 17.264], [1.919, 8.147, 17.251], [0.17, 4.122, 18.676], [6.21, 6.108, 18.694], [2.125, 2.172, 18.749], [4.119, 0.17, 18.687], [1.834, 5.923, 18.698], [7.873, 7.904, 18.683], [3.919, 3.832, 18.69], [5.917, 1.827, 18.751], [6.041, 3.978, 20.072], [4.022, 6.02, 20.044], [0.012, 1.999, 20.149], [2.006, 8.054, 20.074]]}, "structure_relaxed_in_r2scan": {"lattice_angstrom": [[8.028, 0.0, 0.0], [0.0, 8.028, 0.0], [2.015, -2.016, 37.258]], "species": ["Ga", "Ga", "Ga", "Ga", "Ga", "Ga", "Ga", "Ga", "Cu", "Cu", "Cu", "Cu", "Ga", "Ga", "Ga", "Ga", "Ga", "As", "As", "As", "As", "Al", "Al", "Al", "Al", "As", "As", "As", "As", "Al", "Al", "Al", "Al", "As", "As", "As", "As", "Al", "Al", "Al", "Al", "As", "As", "As", "As", "Al", "Al", "Al", "Al", "As", "As", "As", "As", "Al", "Al", "Al", "Al", "As", "As", "As", "As", "Al", "Al", "Al", "Al", "As", "As", "As", "As", "Al", "Al", "Al", "Al", "As", "As", "As", "As", "Al", "Al", "Al", "Al", "As", "As", "As", "As", "Ga", "Ga", "Ga", "Ga", "Ga", "Ga", "Cu", "Cu", "Cu", "Cu", "Ga", "Ga", "Ga", "Ga", "Ga", "Ga", "Ga", "Ga", "Cu", "Cu", "Cu", "Cu", "Ga", "Ga", "Ga", "Ga", "Ga", "Ga", "Ga", "Ga", "Cu", "Cu", "Cu", "Cu"], "cartesian_positions_angstrom": [[6.195, 6.12, -15.832], [5.852, 1.923, -15.822], [4.054, 0.215, -15.809], [7.994, 7.828, -15.795], [1.918, 5.851, -15.672], [3.814, 3.919, -15.545], [2.09, 2.181, -15.655], [0.196, 4.114, -15.539], [6.016, 4.027, -14.545], [2.015, 8.025, -14.524], [4.107, 6.136, -14.406], [7.931, 1.906, -14.383], [6.019, 8.027, -13.941], [0.435, 7.984, -12.767], [3.588, 0.035, -12.759], [7.448, 3.955, -12.711], [4.58, 4.083, -12.715], [3.994, 2.061, -11.427], [0.021, 5.97, -11.421], [0.005, 1.972, -11.354], [4.009, 6.055, -11.342], [5.997, 1.961, -9.975], [2.017, 2.06, -9.956], [6.046, 6.068, -9.968], [1.996, 5.969, -9.947], [2.006, 8.03, -8.573], [6.022, 4.013, -8.577], [6.02, 0.002, -8.502], [2.006, 4.012, -8.485], [3.997, 8.02, -7.111], [0.016, 0.009, -7.11], [4.038, 4.014, -7.106], [8.003, 4.012, -7.105], [4.014, 6.02, -5.68], [4.015, 2.003, -5.686], [8.026, 6.025, -5.686], [8.027, 2.008, -5.678], [6.021, 2.007, -4.257], [6.021, 6.021, -4.257], [2.007, 2.007, -4.257], [2.007, 6.021, -4.257], [6.021, 4.014, -2.838], [6.021, 0.0, -2.838], [2.007, 4.014, -2.838], [2.007, 0.0, -2.838], [0.0, 0.0, -1.419], [0.0, 4.014, -1.419], [4.014, 0.0, -1.419], [4.014, 4.014, -1.419], [0.0, 2.007, 0.0], [0.0, 6.021, 0.0], [4.014, 2.007, 0.0], [4.014, 6.021, 0.0], [2.007, 6.021, 1.419], [2.007, 2.007, 1.419], [6.021, 6.021, 1.419], [6.021, 2.007, 1.419], [2.007, 0.0, 2.838], [2.007, 4.014, 2.838], [6.021, 0.0, 2.838], [6.021, 4.014, 2.838], [4.014, 4.014, 4.257], [4.014, 0.0, 4.257], [8.028, 4.014, 4.257], [8.028, 0.0, 4.257], [4.015, 6.021, 5.691], [4.015, 2.007, 5.677], [8.029, 6.021, 5.686], [8.029, 2.007, 5.664], [6.031, 2.026, 7.087], [1.999, 1.988, 7.088], [6.024, 6.002, 7.118], [2.006, 6.039, 7.118], [6.042, 0.018, 8.488], [1.989, 3.996, 8.489], [6.035, 3.995, 8.559], [1.998, 0.019, 8.559], [3.969, 3.942, 9.917], [4.064, 0.069, 9.918], [0.043, 3.97, 9.979], [7.989, 0.046, 9.976], [4.019, 6.018, 11.216], [8.029, 6.023, 11.34], [4.018, 2.006, 11.445], [0.005, 2.007, 11.466], [2.089, 6.396, 12.698], [5.948, 5.656, 12.707], [6.032, 2.366, 12.899], [2.005, 1.649, 12.9], [2.206, 4.089, 13.932], [5.812, 7.96, 13.93], [0.022, 5.998, 14.302], [2.055, 7.89, 14.527], [5.995, 4.148, 14.529], [4.025, 6.02, 14.622], [2.057, 2.061, 15.627], [5.986, 1.948, 15.631], [7.905, 0.043, 15.735], [0.142, 3.959, 15.756], [3.928, 3.838, 15.981], [4.113, 0.171, 15.988], [6.152, 6.11, 16.025], [1.901, 5.927, 16.032], [6.099, 3.896, 17.28], [4.028, 6.016, 17.405], [0.008, 1.997, 17.292], [1.941, 8.14, 17.278], [0.175, 4.148, 18.657], [6.209, 6.104, 18.699], [2.147, 2.167, 18.77], [4.146, 0.157, 18.704], [1.838, 5.93, 18.702], [7.872, 7.882, 18.661], [3.896, 3.849, 18.7], [5.899, 1.835, 18.769], [6.039, 3.98, 20.096], [4.022, 6.018, 20.022], [0.01, 2.003, 20.12], [2.008, 8.05, 20.102]]}}, {"contact_face": "(001)", "contact_strains_percent": [-5.0, -5.0], "area_angstrom2": 64.4, "formula": "Al32As36Cu18Ga44", "electron_barrier_eV": 0.75, "hole_barrier_eV": 1.25, "interface_energy_J_per_m2": 0.6, "k_mesh": [4, 4, 1], "largest_force_eV_per_angstrom": 0.047, "relaxation_settled": true, "thickest_mixed_layer_angstrom": 0.0, "contact_atoms": 62, "contact_atoms_over_3.6_angstrom_from_the_semiconductors": 54, "structure_from_the_learned_potential": {"lattice_angstrom": [[8.028, 0.0, 0.0], [0.0, 8.028, 0.0], [2.72, 1.38, 39.461]], "species": ["Ga", "Ga", "Ga", "Ga", "Ga", "Ga", "Ga", "Ga", "Ga", "Ga", "Ga", "Ga", "Ga", "As", "As", "As", "As", "Al", "Al", "Al", "Al", "As", "As", "As", "As", "Al", "Al", "Al", "Al", "As", "As", "As", "As", "Al", "Al", "Al", "Al", "As", "As", "As", "As", "Al", "Al", "Al", "Al", "As", "As", "As", "As", "Al", "Al", "Al", "Al", "As", "As", "As", "As", "Al", "Al", "Al", "Al", "As", "As", "As", "As", "Al", "Al", "Al", "Al", "As", "As", "As", "As", "Al", "Al", "Al", "Al", "As", "As", "As", "As", "Ga", "Ga", "Ga", "Ga", "Ga", "Ga", "Ga", "Ga", "Ga", "Ga", "Ga", "Ga", "Ga", "Cu", "Cu", "Cu", "Cu", "Cu", "Cu", "Cu", "Cu", "Cu", "Ga", "Ga", "Ga", "Ga", "Ga", "Ga", "Ga", "Ga", "Ga", "Ga", "Ga", "Ga", "Ga", "Ga", "Ga", "Ga", "Ga", "Ga", "Cu", "Cu", "Cu", "Cu", "Cu", "Cu", "Cu", "Cu", "Cu"], "cartesian_positions_angstrom": [[0.693, 1.278, -14.996], [3.313, 6.691, -15.01], [3.32, 1.276, -15.006], [0.685, 6.692, -15.0], [6.013, 6.685, -14.925], [6.019, 1.273, -14.909], [6.016, 3.995, -14.818], [0.703, 3.998, -14.903], [3.298, 3.994, -14.908], [4.337, 8.022, -12.933], [7.698, 8.033, -12.922], [4.423, 4.002, -12.688], [7.605, 4.007, -12.682], [4.087, 6.052, -11.377], [7.954, 6.058, -11.375], [4.086, 1.963, -11.371], [7.959, 1.97, -11.366], [2.006, 6.025, -10.016], [2.009, 2.0, -10.011], [6.019, 6.048, -9.866], [6.021, 1.979, -9.864], [2.007, 4.013, -8.589], [2.007, 8.026, -8.576], [6.02, 4.013, -8.501], [6.019, 8.027, -8.45], [0.017, 4.016, -7.106], [3.997, 4.017, -7.105], [0.026, -0.003, -7.087], [3.986, -0.002, -7.086], [4.005, 6.017, -5.68], [4.004, 2.011, -5.684], [8.037, 6.016, -5.68], [8.037, 2.01, -5.684], [6.021, 2.007, -4.257], [6.021, 6.021, -4.257], [2.007, 2.007, -4.257], [2.007, 6.021, -4.257], [6.021, 4.014, -2.838], [6.021, 0.0, -2.838], [2.007, 4.014, -2.838], [2.007, 0.0, -2.838], [0.0, 0.0, -1.419], [0.0, 4.014, -1.419], [4.014, 0.0, -1.419], [4.014, 4.014, -1.419], [0.0, 2.007, 0.0], [0.0, 6.021, 0.0], [4.014, 2.007, 0.0], [4.014, 6.021, 0.0], [2.007, 6.021, 1.419], [2.007, 2.007, 1.419], [6.021, 6.021, 1.419], [6.021, 2.007, 1.419], [2.007, 0.0, 2.838], [2.007, 4.014, 2.838], [6.021, 0.0, 2.838], [6.021, 4.014, 2.838], [4.014, 4.014, 4.257], [4.014, 0.0, 4.257], [8.028, 4.014, 4.257], [8.028, 0.0, 4.257], [4.017, 6.01, 5.681], [4.017, 2.017, 5.68], [8.024, 6.011, 5.684], [8.024, 2.017, 5.685], [2.008, 5.994, 7.087], [2.009, 2.035, 7.087], [6.018, 2.025, 7.105], [6.018, 6.004, 7.105], [2.007, 8.027, 8.451], [6.019, 8.027, 8.499], [2.007, 4.014, 8.578], [6.019, 4.013, 8.592], [0.025, 8.029, 9.861], [3.986, 0.001, 9.867], [0.005, 4.016, 10.012], [4.007, 4.016, 10.018], [0.04, 1.935, 11.367], [0.038, 6.094, 11.368], [3.979, 6.096, 11.382], [3.979, 1.934, 11.378], [6.029, 6.439, 12.686], [6.03, 1.601, 12.683], [2.003, 1.656, 12.928], [2.001, 6.364, 12.929], [6.054, 0.012, 14.812], [6.055, 2.728, 14.9], [6.056, 5.327, 14.913], [3.348, 2.714, 14.993], [0.74, 2.717, 14.994], [3.346, 5.343, 15.008], [0.737, 5.346, 15.012], [0.734, 0.015, 14.919], [3.354, 0.013, 14.929], [2.035, 6.73, 16.798], [2.037, 4.022, 16.823], [2.036, 1.336, 16.795], [7.369, 6.714, 16.697], [7.366, 4.022, 16.75], [7.37, 1.351, 16.689], [4.748, 6.713, 16.692], [4.756, 4.022, 16.745], [4.749, 1.35, 16.687], [3.41, 0.015, 18.461], [3.4, 5.372, 18.459], [3.4, 2.68, 18.471], [0.676, 0.015, 18.48], [0.687, 5.372, 18.479], [0.686, 2.68, 18.489], [6.055, 0.016, 18.467], [6.056, 5.378, 18.472], [6.055, 2.675, 18.484], [3.373, -0.003, 20.972], [3.37, 5.36, 20.973], [3.374, 2.709, 20.987], [0.709, -0.013, 20.988], [0.711, 5.359, 20.993], [0.71, 2.718, 21.0], [6.067, -0.003, 20.982], [6.075, 5.36, 20.983], [6.068, 2.71, 20.998], [2.042, 6.677, 22.757], [2.041, 4.058, 22.779], [2.027, 1.353, 22.67], [7.402, 6.677, 22.754], [7.405, 4.059, 22.776], [7.418, 1.352, 22.663], [4.714, 6.671, 22.693], [4.715, 4.066, 22.718], [4.714, 1.351, 22.634]]}, "structure_relaxed_in_r2scan": {"lattice_angstrom": [[8.028, 0.0, 0.0], [0.0, 8.028, 0.0], [2.711, 1.38, 39.509]], "species": ["Ga", "Ga", "Ga", "Ga", "Ga", "Ga", "Ga", "Ga", "Ga", "Ga", "Ga", "Ga", "Ga", "As", "As", "As", "As", "Al", "Al", "Al", "Al", "As", "As", "As", "As", "Al", "Al", "Al", "Al", "As", "As", "As", "As", "Al", "Al", "Al", "Al", "As", "As", "As", "As", "Al", "Al", "Al", "Al", "As", "As", "As", "As", "Al", "Al", "Al", "Al", "As", "As", "As", "As", "Al", "Al", "Al", "Al", "As", "As", "As", "As", "Al", "Al", "Al", "Al", "As", "As", "As", "As", "Al", "Al", "Al", "Al", "As", "As", "As", "As", "Ga", "Ga", "Ga", "Ga", "Ga", "Ga", "Ga", "Ga", "Ga", "Ga", "Ga", "Ga", "Ga", "Cu", "Cu", "Cu", "Cu", "Cu", "Cu", "Cu", "Cu", "Cu", "Ga", "Ga", "Ga", "Ga", "Ga", "Ga", "Ga", "Ga", "Ga", "Ga", "Ga", "Ga", "Ga", "Ga", "Ga", "Ga", "Ga", "Ga", "Cu", "Cu", "Cu", "Cu", "Cu", "Cu", "Cu", "Cu", "Cu"], "cartesian_positions_angstrom": [[0.689, 1.289, -15.007], [3.315, 6.664, -15.006], [3.316, 1.308, -15.0], [0.684, 6.678, -15.02], [6.02, 6.673, -14.95], [6.024, 1.286, -14.937], [6.022, 4.0, -14.825], [0.721, 4.001, -14.967], [3.299, 3.997, -14.976], [4.315, 8.024, -12.948], [7.726, 8.032, -12.943], [4.28, 4.003, -12.712], [7.768, 4.002, -12.714], [4.071, 6.056, -11.373], [7.95, 6.058, -11.377], [4.072, 1.962, -11.362], [7.953, 1.964, -11.357], [1.998, 6.027, -10.016], [2.002, 2.001, -10.006], [6.011, 6.029, -9.881], [6.011, 1.999, -9.872], [2.001, 4.017, -8.578], [2.002, 8.025, -8.565], [6.018, 4.016, -8.484], [6.016, 8.025, -8.467], [0.015, 4.014, -7.105], [3.992, 4.015, -7.108], [0.016, -0.001, -7.096], [3.99, -0.001, -7.096], [4.004, 6.018, -5.679], [4.004, 2.009, -5.68], [8.036, 6.018, -5.678], [8.036, 2.008, -5.679], [6.021, 2.007, -4.257], [6.021, 6.021, -4.257], [2.007, 2.007, -4.257], [2.007, 6.021, -4.257], [6.021, 4.014, -2.838], [6.021, 0.0, -2.838], [2.007, 4.014, -2.838], [2.007, 0.0, -2.838], [0.0, 0.0, -1.419], [0.0, 4.014, -1.419], [4.014, 0.0, -1.419], [4.014, 4.014, -1.419], [0.0, 2.007, 0.0], [0.0, 6.021, 0.0], [4.014, 2.007, 0.0], [4.014, 6.021, 0.0], [2.007, 6.021, 1.419], [2.007, 2.007, 1.419], [6.021, 6.021, 1.419], [6.021, 2.007, 1.419], [2.007, 0.0, 2.838], [2.007, 4.014, 2.838], [6.021, 0.0, 2.838], [6.021, 4.014, 2.838], [4.014, 4.014, 4.257], [4.014, 0.0, 4.257], [8.028, 4.014, 4.257], [8.028, 0.0, 4.257], [4.017, 6.011, 5.678], [4.017, 2.016, 5.677], [8.027, 6.011, 5.678], [8.027, 2.016, 5.677], [2.008, 6.0, 7.093], [2.009, 2.026, 7.093], [6.022, 2.025, 7.102], [6.022, 6.001, 7.105], [2.01, 8.027, 8.461], [6.023, 8.028, 8.478], [2.01, 4.013, 8.56], [6.022, 4.011, 8.574], [0.011, 8.024, 9.868], [4.009, -0.004, 9.87], [0.009, 4.012, 10.004], [4.009, 4.013, 10.005], [0.047, 1.936, 11.358], [0.044, 6.085, 11.356], [3.978, 6.085, 11.361], [3.974, 1.937, 11.357], [6.027, 6.304, 12.701], [6.024, 1.756, 12.698], [2.012, 1.7, 12.934], [2.009, 6.34, 12.934], [6.063, 0.015, 14.808], [6.063, 2.741, 14.948], [6.062, 5.318, 14.96], [3.357, 2.707, 14.986], [0.717, 2.71, 14.999], [3.375, 5.341, 14.983], [0.704, 5.336, 14.993], [0.713, 0.016, 14.933], [3.355, 0.016, 14.926], [2.036, 6.718, 16.777], [2.038, 4.02, 16.802], [2.032, 1.341, 16.789], [7.356, 6.712, 16.72], [7.362, 4.016, 16.816], [7.351, 1.358, 16.723], [4.76, 6.721, 16.692], [4.753, 4.015, 16.78], [4.762, 1.355, 16.699], [3.401, 0.022, 18.441], [3.405, 5.381, 18.422], [3.39, 2.669, 18.465], [0.688, 0.023, 18.466], [0.69, 5.381, 18.454], [0.704, 2.665, 18.495], [6.051, 0.016, 18.502], [6.049, 5.38, 18.492], [6.051, 2.676, 18.531], [3.356, 0.015, 20.995], [3.367, 5.362, 20.953], [3.362, 2.7, 21.017], [0.715, -0.001, 21.028], [0.708, 5.36, 20.987], [0.712, 2.712, 21.045], [6.072, 0.001, 21.038], [6.074, 5.357, 20.994], [6.071, 2.717, 21.06], [2.049, 6.659, 22.759], [2.048, 4.07, 22.792], [2.033, 1.35, 22.699], [7.404, 6.666, 22.763], [7.412, 4.069, 22.801], [7.406, 1.353, 22.712], [4.709, 6.672, 22.67], [4.706, 4.065, 22.708], [4.712, 1.351, 22.686]]}}], "notes_on_the_results": {"notes": ["in cells 1, 2, 3 and 4 the two interfaces together are rich in the semiconductor's anions, as the search could choose among a face's endings and add atoms; a real contact with fewer to draw on could have another barrier", "the search could add or remove atoms at the chemical potentials given, as if from a reservoir, and the interface energy includes what that gained; had the two crystals been their only source, with pure elements left over, the same cells would give 1.11 J/m², or less if those elements reacted in turn"]}, "run_times": ["structure search with the learned potential PET-MAD, 4 runs (119 to 155 atoms): 703 to 1,077 s each on 16 vCPUs (AMD EPYC).", "r²SCAN relaxation in our DFT code, 4 runs (119 to 155 atoms): 133 to 248 s each on 16 vCPUs (AMD EPYC).", "r²SCAN single point in our DFT code (155 atoms): 483 s on 60 vCPUs (Intel Xeon).", "r²SCAN single point in our DFT code, 3 runs (119 to 132 atoms): 201 to 244 s each on 16 vCPUs (AMD EPYC)."]}